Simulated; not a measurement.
{"formula": "Tl2UCl4F2", "space_group": "C2/m", "property": "band gap", "method": {"name": "HSE06, without phonons or spin–orbit coupling", "program": "dft", "known_error": "We have no test on such magnets, and in our tests on four magnetic dioxides of actinides HSE06 missed the measured gap by 0.3 eV on average."}, "notes": ["Whether the gap is direct is judged in the zone of the magnetic cell, which is 4 times as large as the crystal's primitive cell and folds its bands.", "Spin–orbit coupling, which is left out, splits a partly filled f shell, and may change this gap markedly.", "The remaining notes are on the crystal's structure and ground state.", "A partly filled 5f shell has several states in r²SCAN, and a calculation can end in one that is up to 0.1 eV per atom above the lowest, with another gap and another ranking of the magnetic orders. In our tests against measurement, r²SCAN bound uranium's fluorides and chlorides too strongly, by 0.06 to 0.24 eV per atom, and most at its highest valences.", "The ground state's moments on uranium are the spins alone, without the orbital moments that spin–orbit coupling brings. The real moments on uranium, and their order, may be quite different, or they may vanish.", "r²SCAN puts the filled 5f levels of uranium too high and the empty ones too low, so the real gap may be much wider than r²SCAN's, as it was by 1.5 to 2 eV in our tests of three dioxides.", "r²SCAN+rVV10 can choose the wrong magnetic order, or give one to a crystal that really has none."], "caution": "The crystal's structure or ground state is in some doubt; see the notes after the results.", "structure": {"cell": {"a": 11.202, "b": 7.505, "c": 5.463, "beta": 98.14}, "sites": [["Tl", "4i", 0.3377, 0, 0.6917], ["U", "2a", 0, 0, 0], ["Cl", "8j", 0.1118, 0.2592, 0.7822], ["F", "4i", 0.1418, 0, 0.2881]], "relaxed_in": "r²SCAN+rVV10", "starting_structure": "a calculated one from the Alexandria database"}, "values": {"band_gap_eV": 3.62, "gap_type": "indirect, but nearly direct", "least_direct_gap_eV": 3.64, "band_gap_with_spin_orbit_eV": null}, "ground_state": {"method": "r²SCAN+rVV10", "program": "dft", "energy_above_hull_meV_per_atom": 26, "band_gap_eV": 1.43, "band_gap_with_spin_orbit_eV": 1.22, "magnetic_order": "antiferromagnetic"}, "notes_on_the_results": {"notes": ["HSE06 with spin–orbit coupling isn't set up here for magnets. The change that the coupling makes in r²SCAN+rVV10 would leave a gap of 3.42 eV, but what it does to this partly filled shell there needn't hold in HSE06.", "The remaining notes are on the crystal's structure and ground state.", "In its magnetic order, a distortion strains the crystal by up to 0.3% and shifts atoms by up to 0.06 Å, which is averaged out in the structure that is given.", "The ground state's band edges weren't searched for again with spin–orbit coupling, so its gap with that may be too wide."]}, "run_times": {"this_property": ["HSE06 single point with band energies, 2 runs (36 atoms, 8 k-points, bands at 5 k-points, spin-polarised): 23 to 66 min each on 32 vCPUs (Intel Xeon).", "PBEsol+U single point, 2 runs (36 atoms, 6 k-points, spin-polarised): 51 s to 18 min each on 4 vCPUs (Intel Xeon).", "PBEsol+U search for the lowest filling of the orbitals (36 atoms, 6 k-points, spin-polarised, light settings): 23 min on 4 vCPUs (Intel Xeon).", "Together these used 50 vCPU-hours."]}}